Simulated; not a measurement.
{"material": "amorphous B₆₂N₁₄Si₁₃H₁₁ at 2.615 g/cm³", "family": "covalent amorphous films", "design": {"base": "B", "second": "Si", "second_percent": 13, "third": "H", "third_percent": 11, "fourth": "N", "fourth_percent": 14, "packing": 103}, "nominal_atomic_percent": {"B": 62.0, "H": 11.0, "N": 14.0, "Si": 13.0}, "method": "One cell of this glass, which learned potentials quenched from the melt and DFT then relaxed. One cell's values scatter about the glass's. Springs hindered gas molecules from forming while it was hot, and where there is Si they also hinder any O from bonding to C or H. The density is an input. So fast a quench leaves far more dangling bonds than a real film has, and the composition may really crystallise or unmix. VASP then calculated the cells in r²SCAN+rVV10 at one k-point, without spin. A cell counts as relaxed if no force is over 0.15 eV/Å. A learned potential proposes how the ions follow a strain or a field, and directions in which it slides are pinned. That can leave one cell's modulus a fifth too high. The moduli are Voigt's averages, an upper bound. Neighbours are counted within 0.4 Å of the sum of their covalent radii but not across four-membered rings, and their means are over the atoms other than hydrogen. The mean bond length averages each kind of bond's median, and leaves out bonds to hydrogen. The formation energy is from the elements' crystals and molecules, whose runs had their own cutoff and k-meshes, with no correction. The electrons' responses are plain r²SCAN's. The spectrum is of independent electrons on a finer mesh, with the empty bands raised by HSE06's shift. The index is at 633 nm, from ε∞ in a finite field, with that spectrum's dispersion. A defect's absorption can pull a cell's index below √ε∞.", "check_against_measurements": {"summary": "Against measurements on deposited films, at their measured densities, this method's mean error, and its root-mean-square error in a change, were: Young's modulus 15% high and 31% (9 cases, and 4 with no value); index 31% high and 76% (10 cases, and 7 with no value); dielectric constant κ 4% low and 23% (13 cases, and 1 with no value). Over amorphous materials of all sorts, they were 1% high and 2% for 50 bond lengths, and 1% high and 13% for 53 coordination numbers. The index did no better than predicting no change. No formation energy or thermal conductivity was compared.", "properties": {"Young's modulus": {"bar": "missed, with an error in a change of 31%, against a bar of 22% and 143% for predicting no change", "least_change_taken_as_resolved": "37%"}, "dielectric constant κ": {"bar": "missed, with an error in a change of 23%, against a bar of 15% and 40% for predicting no change", "least_change_taken_as_resolved": "27%"}, "mean bond length": {"bar": "missed, with an error in a change of 2.7% among films, against a bar of 2% and 22% for predicting no change", "least_change_taken_as_resolved": "4%"}, "mean coordination number": {"bar": "missed, with an error in a change of 13% (15% among films), against a bar of 10% and 69% for predicting no change", "least_change_taken_as_resolved": "17%"}}, "failed": {"refractive index": "an error in a change of 76%, against a bar of 3.5% and 18% for predicting no change"}}, "atoms_in_the_cell": {"B": 67, "H": 12, "N": 15, "Si": 14}, "density_g_per_cm3": 2.615, "youngs_modulus_gpa": 305.133, "mean_coordination": 4.885, "mean_bond_length_angstrom": 1.777, "formation_energy_ev_per_atom": -0.013, "pressure_gpa": 7.884, "bulk_modulus_gpa": 194.517, "shear_modulus_gpa": 123.181, "hse06_gap_between_levels_at_gamma_ev": 0.73, "failures": ["It gave no response to a field. The electrons didn't reach self-consistency."], "structure_from_the_learned_potential": {"cubic_cell_side_angstrom": 9.475, "positions_angstrom": {"B": [[0.651, 2.885, 0.852], [7.327, 8.74, 6.696], [2.586, 1.529, 8.685], [2.488, 3.065, 3.348], [7.746, 7.032, 1.414], [4.583, 2.073, 6.008], [7.636, 9.38, 8.264], [6.318, 3.65, 8.155], [0.463, 1.404, 6.492], [8.847, 8.364, 7.49], [9.313, 0.129, 2.122], [7.946, 1.027, 2.042], [0.457, 8.522, 3.435], [8.565, 2.723, 4.085], [2.433, 8.568, 7.014], [5.241, 2.666, 9.134], [3.013, 4.486, 9.435], [2.17, 0.838, 7.189], [0.789, 0.047, 0.59], [4.576, 5.863, 7.067], [1.314, 6.063, 5.674], [5.425, 5.944, 3.634], [3.964, 2.924, 2.353], [0.385, 1.752, 4.766], [4.535, 5.38, 0.36], [7.707, 7.227, 3.948], [2.118, 8.234, 0.977], [5.514, 4.47, 6.884], [1.734, 7.708, 5.746], [3.221, 0.368, 4.557], [0.773, 9.152, 6.759], [1.644, 5.519, 8.679], [8.793, 8.712, 5.724], [2.828, 3.185, 5.091], [3.802, 5.503, 3.552], [9.218, 6.357, 5.29], [8.034, 3.263, 8.019], [1.391, 4.425, 0.572], [4.885, 8.995, 2.344], [3.5, 5.792, 8.458], [0.798, 0.809, 3.423], [2.944, 1.619, 5.746], [1.192, 5.079, 7.083], [5.863, 4.257, 0.288], [1.787, 7.591, 2.65], [1.807, 3.003, 9.044], [3.358, 8.231, 2.213], [9.385, 0.21, 8.55], [3.588, 3.002, 8.679], [2.312, 4.32, 6.169], [5.905, 1.459, 0.588], [0.452, 8.071, 1.548], [2.105, 8.535, 4.067], [2.064, 1.655, 4.303], [4.281, 3.634, 0.814], [3.654, 0.238, 6.333], [3.787, 3.898, 3.828], [5.224, 3.294, 4.136], [3.241, 8.336, 5.377], [3.658, 4.385, 7.234], [0.929, 1.384, 1.681], [5.829, 5.388, 8.366], [4.816, 2.972, 7.409], [8.597, 1.628, 7.744], [2.382, 1.639, 2.534], [6.09, 7.5, 4.028], [8.308, 1.671, 5.949]], "H": [[6.696, 6.199, 8.413], [6.466, 7.961, 6.487], [6.786, 2.362, 2.869], [9.082, 6.255, 2.734], [4.998, 8.178, 8.504], [3.291, 5.716, 2.464], [4.933, 7.024, 7.097], [4.109, 0.621, 3.861], [0.536, 2.93, 4.731], [7.283, 1.035, 7.756], [4.739, 2.025, 2.552], [4.756, 0.259, 6.824]], "N": [[7.886, 2.965, 5.375], [9.0, 7.196, 0.796], [6.268, 4.581, 3.93], [8.933, 7.805, 4.5], [7.647, 0.311, 5.568], [5.819, 8.896, 3.496], [7.273, 1.604, 0.92], [5.514, 2.056, 4.869], [6.449, 7.39, 1.073], [8.056, 6.371, 2.786], [7.084, 4.286, 1.147], [8.078, 5.689, 5.842], [5.135, 0.262, 1.035], [7.478, 1.713, 3.253], [8.874, 3.845, 3.16]], "Si": [[4.333, 6.726, 5.174], [6.496, 0.753, 4.34], [7.497, 4.683, 2.695], [4.937, 6.678, 1.803], [6.968, 4.388, 5.573], [8.169, 3.076, 0.437], [3.049, 0.578, 0.936], [1.011, 4.152, 2.56], [2.469, 7.456, 8.67], [0.735, 3.158, 7.423], [9.432, 6.808, 8.664], [8.68, 5.054, 7.438], [6.102, 8.615, 9.38], [1.903, 5.939, 3.755]]}}, "structure_relaxed_by_dft": {"cubic_cell_side_angstrom": 9.475, "positions_angstrom": {"B": [[0.728, 2.849, 0.82], [7.319, 8.71, 6.644], [2.633, 1.539, 8.705], [2.517, 3.073, 3.36], [7.737, 6.998, 1.437], [4.579, 2.198, 5.969], [7.591, 9.346, 8.226], [6.334, 3.646, 8.141], [0.466, 1.383, 6.501], [8.814, 8.334, 7.497], [9.305, 0.115, 2.107], [7.927, 1.01, 2.042], [0.455, 8.487, 3.412], [8.598, 2.695, 4.087], [2.408, 8.607, 7.04], [5.238, 2.666, 9.119], [3.037, 4.489, 0.013], [2.162, 0.872, 7.217], [0.737, 0.002, 0.57], [4.56, 5.889, 7.13], [1.338, 6.051, 5.668], [5.44, 5.977, 3.748], [4.0, 2.889, 2.335], [0.374, 1.719, 4.748], [4.562, 5.384, 0.38], [7.73, 7.259, 3.925], [2.098, 8.235, 0.953], [5.53, 4.522, 6.903], [1.684, 7.681, 5.889], [3.243, 0.408, 4.611], [0.743, 9.133, 6.772], [1.594, 5.541, 8.734], [8.834, 8.693, 5.714], [2.906, 3.204, 5.091], [3.816, 5.541, 3.498], [9.229, 6.314, 5.351], [8.036, 3.23, 8.062], [1.414, 4.441, 0.581], [4.836, 8.981, 2.331], [3.492, 5.802, 8.495], [0.834, 0.756, 3.419], [2.927, 1.635, 5.774], [1.201, 5.042, 7.094], [5.891, 4.273, 0.297], [1.765, 7.582, 2.635], [1.847, 3.042, 9.031], [3.234, 8.394, 2.272], [9.345, 0.194, 8.528], [3.572, 3.036, 8.698], [2.325, 4.335, 6.146], [5.91, 1.451, 0.556], [0.416, 8.062, 1.537], [2.168, 8.679, 3.885], [2.04, 1.688, 4.318], [4.315, 3.621, 0.808], [3.617, 0.224, 6.352], [3.832, 3.919, 3.773], [5.268, 3.324, 4.154], [3.153, 8.338, 5.349], [3.629, 4.446, 7.25], [0.957, 1.328, 1.612], [5.845, 5.403, 8.402], [4.793, 3.026, 7.404], [8.578, 1.594, 7.72], [2.32, 1.727, 2.481], [6.11, 7.544, 3.948], [8.347, 1.667, 5.919]], "H": [[6.705, 6.232, 8.431], [6.481, 7.907, 6.354], [6.76, 2.354, 2.841], [9.085, 6.229, 2.749], [4.989, 8.099, 8.53], [3.364, 5.838, 2.398], [4.857, 7.058, 6.986], [4.114, 0.709, 3.926], [0.667, 2.882, 4.742], [7.271, 1.016, 7.673], [4.707, 1.941, 2.548], [4.716, 0.22, 6.848]], "N": [[7.931, 2.972, 5.388], [8.977, 7.144, 0.813], [6.286, 4.583, 3.957], [8.962, 7.76, 4.51], [7.67, 0.283, 5.531], [5.752, 8.914, 3.505], [7.276, 1.587, 0.909], [5.54, 2.08, 4.877], [6.448, 7.411, 1.118], [8.062, 6.35, 2.816], [7.095, 4.282, 1.18], [8.08, 5.67, 5.891], [5.096, 0.249, 1.007], [7.454, 1.714, 3.237], [8.91, 3.823, 3.152]], "Si": [[4.124, 6.629, 5.163], [6.5, 0.767, 4.344], [7.52, 4.661, 2.728], [4.96, 6.654, 1.844], [6.986, 4.374, 5.605], [8.19, 3.066, 0.475], [3.113, 0.562, 0.912], [1.053, 4.17, 2.573], [2.437, 7.443, 8.659], [0.735, 3.133, 7.428], [9.376, 6.805, 8.663], [8.689, 5.023, 7.495], [6.104, 8.595, 9.361], [1.915, 5.941, 3.746]]}}, "run_times": ["melt and quenches on learned NEPs in LAMMPS, and an anneal on PET-MAD-S 1.6, 6 runs (106 to 108 atoms): 8,057 to 8,450 s each on 4 vCPUs (AMD EPYC).", "r²SCAN+rVV10 relaxation in VASP, 6 runs (106 to 108 atoms): 314 to 1,270 s each on 16 vCPUs (AMD EPYC, Intel Xeon).", "r²SCAN response to a field in VASP, 3 runs (108 atoms): 873 to 2,275 s each on 16 vCPUs (AMD EPYC).", "r²SCAN+rVV10 force constants in VASP, 2 runs (108 atoms): 505 to 650 s each on 16 vCPUs (AMD EPYC).", "r²SCAN+rVV10 elastic constants in VASP, 6 runs (106 to 108 atoms): 386 to 1,321 s each on 16 vCPUs (AMD EPYC, Intel Xeon).", "HSE06 levels in VASP, 4 runs (108 atoms): 62 to 71 s each on 16 vCPUs (AMD EPYC).", "r²SCAN optical spectrum in VASP, 4 runs (108 atoms): 221 to 302 s each on 16 vCPUs (AMD EPYC).", "a step, with no result: 2,002 s on 16 vCPUs (Intel Xeon).", "r²SCAN response to a field in VASP, with no result: 2,523 s on 16 vCPUs (AMD EPYC)."]}